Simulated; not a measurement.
{"material": "amorphous Ta₂O₅", "defect": "C in place of Ta", "method": "These results are calculated by density functional theory, in the hybrid HSE06 unless a key names another functional. The film is modelled by 6 periodic cells, with no surface, which were chosen from 8 for a low energy and a wide gap. First the learned potential PET-MAD-S 1.6 quenched them from the melt at about 70 K/ps, with springs to keep hot anions from pairing. r²SCAN then aged each by keeping whichever of over 100 local disturbances lowered it, and r²SCAN+rVV10 relaxed it to zero stress. Plain r²SCAN then relaxed its atoms once more. Each site is a random Ta atom of a cell. The film only relaxes about the defect, and isn't melted or annealed with it, so an impurity that was there during growth may be bonded otherwise. Our plane-wave PAW DFT code relaxed each charge at fixed volume and spin, first in r²SCAN (500 eV) from distorted starts and from the neighbouring charges' structures, and then in HSE06 (450 eV) from the best of those, at Γ. Spin–orbit coupling and zero-point motion are left out. Charged cells have Kumagai and Oba's correction, and vertical levels that of Gake et al., both in our own code, with the film's dielectric constants from perturbation theory in r²SCAN, at Γ in one to three of its cells.", "known_error": "In our tests, mostly on vacancies, H and main-group guests in oxides and nitrides, a site's thermodynamic level in HSE06 moved by 0.05 eV in VASP at the same structures (root mean square), by 0.2 in a cell four times as large, and by 0.2 with 60% more starts, which moved a mean of six sites by 0.1. Most hardly moved, and a few by 1 eV or more. Those starts moved HSE06's vertical levels by 0.4 eV, and formation energies in both HSE06 and r²SCAN by 0.2, apart from two sites in Si₃N₄. Where we compared them, HSE06's gaps of such cells lay from about 1.5 eV under measured ones (SiO₂ and AlN) to about 1 over (Nb₂O₅), so whether a level near an edge is in a real film's gap isn't settled.", "check_against_measurements": "In HSE06, eleven vertical levels in amorphous oxides were 0.9 eV from measured absorption, photoemission and detrapping energies (root mean square), which misses our bar of 0.6, though an absorption also has the attraction that these leave out. The error in a change was 1.2 eV, against 2.1 for predicting none. HSE06's thermodynamic levels in two silicate glasses failed against redox potentials in melts: under 80% of pairs were in order, and changes were worse than predicting none. A melt compensates each charge and these cells don't, and the errors follow the defect's charge, by about 1 eV for each unit.", "definitions": "A level is the Fermi level at which two relaxed charges are equal in energy, whatever barrier lies between them. A vertical level keeps the atoms of its first charge, and has no attraction between electron and hole. Each method's edges are its own highest filled and lowest empty levels of the same cell with nothing added. They can be tail states, and they and the film's own traps can lie on the miscoordinated atoms that a fast quench leaves. U is the level at which a charge gains an electron less that at which it loses one. It is given only at sites where every carrier is on or beside the defect, and the spin on the C changes in both steps with no bond between anions made or broken, so its mean needn't be the difference of the mean levels. A carrier counts as spread if under about half of it lies in a sphere of 15 atoms' volume. So small a cell can't hold a shallow, hydrogen-like state. A state with no unpaired electron is spin-restricted. Each method has its own state of each charge, which is the lowest that it found, except that one with a spread carrier has to be 0.7 eV lower to count, and one with a carrier trapped elsewhere 0.5 eV. Charges that weren't tried can be lower, as the film itself can trap further carriers. A bond is any contact within 0.45 Å of the covalent radii's sum that no third atom bridges at over 80°. Formation energies have the Fermi level at the method's own valence edge, and exchange atoms with graphite and bcc Ta. They leave out what the glass itself gained, where undoing the defect shows a gain. If the C held all the change, its formal valence would be the charge plus 5. An atom's spin or share is that in its Voronoi cell.", "charges_tried": ["0", "−1", "−2", "−3"], "site": "4 of 6", "place_angstrom": [0.49, 8.29, 6.22], "bonds_of_the_Ta_that_was_there_in_r2scan": "O at 1.86, O at 1.87, O at 1.91, O at 1.97, O at 2.14, O at 2.19 Å", "the_host_cells_atoms_by_number_of_bonds_in_r2scan": {"O": {"2": 60, "3": 15}, "Ta": {"4": 1, "5": 14, "6": 14, "7": 1}}, "structure_before_relaxing_made_from_the_r2scan_host": {"lattice_angstrom": [[11.385, -0.149, 0.019], [-0.15, 11.592, -0.033], [0.018, -0.032, 11.585]], "positions_angstrom": {"O1": [10.08, 2.67, 7.03], "O2": [6.6, 0.81, 3.03], "O3": [1.36, 6.99, 7.25], "O4": [3.78, 0.42, 7.86], "O5": [0.48, 7.33, 9.8], "O6": [8.26, 4.22, 11.68], "O7": [0.49, 2.14, 9.58], "O8": [6.89, 9.37, 9.47], "O9": [7.6, 3.61, 7.08], "O10": [2.51, 10.36, 0.51], "O11": [4.69, 9.65, 7.81], "O12": [7.02, 8.35, 1.96], "O13": [11.04, 9.82, 5.12], "O14": [7.84, -1.3, 3.63], "O15": [6.18, 9.3, 5.57], "O16": [6.3, 3.47, 1.63], "O17": [4.39, 12.11, 4.33], "O18": [3.3, 6.65, 11.03], "O19": [7.62, 5.57, 5.23], "O20": [2.9, 8.93, 9.8], "O21": [3.16, 3.26, 3.51], "O22": [10.96, 4.2, 2.57], "O23": [5.86, 11.61, 6.14], "O24": [5.0, 9.76, 3.15], "O25": [5.49, 5.91, 6.39], "O26": [0.71, 3.21, 4.6], "O27": [2.99, 5.38, 8.45], "O28": [10.39, 6.23, 0.28], "O29": [1.05, 8.03, 0.74], "O30": [7.23, 1.32, 10.94], "O31": [9.91, 0.61, 10.91], "O32": [1.83, 5.92, 3.08], "O33": [3.13, 7.97, 2.15], "O34": [2.7, 1.44, 5.53], "O35": [10.83, 11.57, 8.2], "O36": [8.93, 3.02, 9.53], "O37": [5.44, 6.15, 1.56], "O38": [9.92, 4.56, 5.12], "O39": [10.57, 9.06, 7.38], "O40": [4.81, 8.71, 12.05], "O41": [4.74, -0.13, -0.85], "O42": [8.76, 2.34, 4.22], "O43": [1.4, 4.73, 10.34], "O44": [5.26, 4.44, 10.68], "O45": [5.44, 7.28, 4.06], "O46": [7.19, 8.03, 7.38], "O47": [10.53, 6.99, 5.65], "O48": [8.61, 5.39, 2.57], "O49": [8.7, 2.24, 1.59], "O50": [7.46, 10.57, 0.38], "O51": [10.63, 3.26, 0.09], "O52": [1.69, 3.47, 1.33], "O53": [5.51, 6.9, 9.08], "O54": [4.97, 2.94, 6.67], "O55": [10.93, 4.89, 8.23], "O56": [8.29, 5.77, 8.56], "O57": [1.56, 8.15, 4.63], "O58": [6.59, 11.63, 8.61], "O59": [1.82, 9.71, 7.11], "O60": [1.99, 11.42, 9.68], "O61": [3.05, 2.33, 10.8], "O62": [9.18, 7.98, 10.01], "O63": [1.12, 0.97, 0.16], "O64": [9.67, 8.7, 1.1], "O65": [7.14, 6.5, 11.04], "O66": [0.72, 9.73, 2.76], "O67": [3.63, 1.03, 1.75], "O68": [6.24, 3.42, 4.28], "O69": [1.26, 0.86, 3.19], "O70": [10.63, 0.6, 5.22], "O71": [8.32, 10.63, 6.8], "O72": [10.82, 6.96, 3.08], "O73": [11.19, 9.85, 10.6], "O74": [8.25, 7.74, 4.51], "O75": [9.77, 11.05, 2.4], "Ta76": [10.14, 10.75, 6.67], "Ta77": [4.39, 1.2, 6.33], "Ta78": [9.17, 4.08, 8.09], "Ta79": [6.02, 10.81, 4.24], "Ta80": [3.07, 0.58, 0.01], "Ta81": [1.41, 4.15, 3.03], "Ta82": [7.3, 2.46, 2.95], "Ta83": [11.18, 10.98, 3.55], "Ta84": [1.27, 3.03, 11.06], "Ta85": [6.26, 4.25, 5.96], "Ta86": [4.24, 5.78, 9.75], "Ta87": [8.92, 2.14, 11.29], "Ta88": [6.42, 4.98, 0.48], "Ta89": [9.8, 4.78, 1.17], "Ta90": [3.02, 1.44, 3.56], "Ta91": [6.43, 11.18, 10.41], "Ta92": [1.08, 5.91, 8.8], "Ta93": [5.16, 7.96, 2.25], "Ta94": [10.33, 2.7, 5.2], "Ta95": [8.29, 9.75, 1.81], "Ta96": [1.19, 7.81, 2.8], "Ta97": [10.72, 8.1, 11.14], "Ta98": [2.96, 10.22, 8.42], "Ta99": [6.54, 9.98, 7.49], "Ta100": [7.51, 7.32, 9.38], "Ta101": [2.94, 8.55, 11.71], "Ta102": [0.22, 0.26, 10.04], "Ta103": [6.63, 7.31, 5.51], "Ta104": [9.4, 6.22, 4.26], "C105": [0.49, 8.29, 6.22]}}, "gap_in_hse06_ev": 5.05, "gap_in_r2scan_ev": 3.94, "levels": [{"charges": "0/−1", "above_valence_edge_in_hse06_ev": 1.57, "below_conduction_edge_in_hse06_ev": 3.48, "above_valence_edge_in_r2scan_ev": 0.9, "notes_on_hse06": ["Here the spin changes on the atoms beside the C, and hardly on the C itself."]}, {"charges": "−1/−2", "above_valence_edge_in_hse06_ev": 4.75, "below_conduction_edge_in_hse06_ev": 0.3, "above_valence_edge_in_r2scan_ev": 3.91, "notes_on_hse06": ["Here a carrier lies mainly on the film's atoms beyond the defect's first neighbours at charge −2, in a trap that the film has anyway or that the defect made."]}, {"charges": "−2/−3", "above_valence_edge_in_hse06_ev": 4.57, "below_conduction_edge_in_hse06_ev": 0.48, "above_valence_edge_in_r2scan_ev": 4.44, "notes_on_hse06": ["Here a carrier lies mainly on the film's atoms beyond the defect's first neighbours at charge −2 and −3, in a trap that the film has anyway or that the defect made."]}, {"charges": "−1/−3", "above_valence_edge_in_hse06_ev": 4.66, "below_conduction_edge_in_hse06_ev": 0.39, "above_valence_edge_in_r2scan_ev": 4.17, "notes_on_hse06": ["Here a carrier lies mainly on the film's atoms beyond the defect's first neighbours at charge −3, in a trap that the film has anyway or that the defect made."]}], "vertical_levels": [{"from_charge": "0", "to_charge": "−1", "above_valence_edge_in_hse06_ev": 3.87, "below_conduction_edge_in_hse06_ev": 1.18}], "states_in_hse06": [{"charge": "0", "unpaired_electrons": 1, "carriers": "on or beside the defect", "lowest_of_the_charges_tried_at_fermi_levels": "below 1.57 eV", "formation_energy_in_r2scan_ev": 7.63, "bonds_of_the_added_C": "O at 1.26, O at 1.27, O at 1.28 Å", "atoms_with_most_spin": [{"atom": "O39", "spin": 0.79, "from_the_added_atom_angstrom": 2.9, "bonds": "Ta at 1.91 Å"}, {"atom": "O47", "spin": 0.16, "from_the_added_atom_angstrom": 1.3, "bonds": "C at 1.27, Ta at 2.14 Å"}], "unpaired_electrons_tried_in_either_method": [1], "starts": {"HSE06": 3, "r²SCAN": 13}, "largest_force_ev_per_angstrom": 0.025, "relaxed_positions_of_atoms_that_moved_over_0.15_angstrom": {"O1": [10.14, 2.94, 6.67], "O2": [6.8, 0.82, 3.16], "O3": [1.17, 6.95, 6.91], "O4": [3.71, 0.39, 7.67], "O7": [0.43, 1.97, 9.48], "O9": [7.71, 3.76, 6.87], "O13": [10.71, 10.66, 5.33], "O18": [3.25, 6.68, 11.2], "O19": [7.36, 5.54, 4.8], "O21": [3.1, 3.33, 3.17], "O22": [10.8, 4.12, 2.65], "O23": [6.02, 11.6, 6.15], "O26": [0.86, 3.76, 4.63], "O27": [2.97, 5.77, 8.42], "O28": [10.53, 6.1, 0.29], "O29": [1.02, 8.11, 0.88], "O32": [1.78, 6.02, 2.8], "O33": [3.11, 8.14, 2.3], "O34": [3.0, 1.87, 5.41], "O35": [10.83, 10.97, 8.39], "O36": [8.93, 2.89, 9.37], "O38": [10.01, 5.16, 5.12], "O39": [10.2, 8.06, 7.83], "O42": [8.6, 3.11, 4.13], "O43": [1.37, 4.62, 9.98], "O44": [5.23, 4.57, 10.76], "O46": [7.04, 7.9, 7.41], "O47": [11.18, 8.18, 5.86], "O48": [8.5, 5.48, 2.27], "O51": [10.59, 3.2, -0.06], "O52": [1.48, 3.68, 1.09], "O53": [5.49, 6.96, 9.28], "O54": [5.18, 2.91, 6.85], "O57": [1.63, 7.61, 4.87], "O59": [1.62, 9.77, 7.38], "O64": [9.6, 8.52, 1.13], "O66": [0.77, 9.73, 3.26], "O67": [3.81, 1.11, 1.65], "O68": [5.92, 3.19, 4.27], "O69": [1.58, 0.72, 3.26], "O70": [10.66, 1.42, 4.16], "O71": [8.55, 10.13, 7.06], "O72": [10.77, 7.1, 3.2], "O73": [11.22, 9.78, 10.83], "O74": [8.35, 7.72, 4.75], "O75": [9.9, 10.9, 2.3], "Ta76": [10.36, 9.78, 7.02], "Ta77": [4.53, 1.24, 6.3], "Ta81": [1.44, 4.27, 2.87], "Ta83": [11.13, 11.25, 3.63], "Ta84": [1.26, 2.99, 10.88], "Ta86": [4.17, 5.89, 9.85], "Ta89": [9.83, 4.63, 1.04], "Ta90": [3.22, 1.5, 3.49], "Ta92": [1.04, 6.03, 8.66], "Ta94": [10.41, 3.16, 4.86], "Ta96": [1.18, 7.96, 2.86], "Ta104": [9.19, 6.26, 3.91], "C105": [0.87, 7.64, 5.88]}}, {"charge": "−1", "unpaired_electrons": 0, "lowest_of_the_charges_tried_at_fermi_levels": "above 1.57 eV and below 4.66 eV", "formation_energy_in_r2scan_ev": 8.54, "correction_included_in_hse06_ev": 0.27, "bonds_of_the_added_C": "O at 1.26, O at 1.27, O at 1.28 Å", "unpaired_electrons_tried_in_either_method": [0], "starts": {"HSE06": 1, "r²SCAN": 11}, "largest_force_ev_per_angstrom": 0.024, "relaxed_positions_of_atoms_that_moved_over_0.15_angstrom": {"O1": [10.12, 2.93, 6.68], "O3": [1.18, 6.91, 7.02], "O4": [3.68, 0.41, 7.74], "O7": [0.42, 1.89, 9.51], "O9": [7.69, 3.75, 6.87], "O13": [10.56, 10.49, 5.37], "O18": [3.33, 6.66, 11.2], "O19": [7.35, 5.56, 4.82], "O21": [3.08, 3.3, 3.2], "O22": [10.79, 4.02, 2.72], "O26": [0.84, 3.7, 4.66], "O27": [2.99, 5.74, 8.48], "O28": [10.62, 6.03, 0.42], "O29": [1.06, 8.04, 0.97], "O32": [1.8, 5.99, 2.91], "O33": [3.13, 8.1, 2.35], "O34": [2.95, 1.88, 5.46], "O35": [10.75, 10.75, 8.44], "O36": [8.93, 2.89, 9.38], "O38": [9.97, 5.15, 5.16], "O39": [9.31, 8.22, 8.06], "O42": [8.57, 3.09, 4.11], "O43": [1.34, 4.55, 10.02], "O44": [5.29, 4.6, 10.67], "O45": [5.3, 7.36, 4.12], "O46": [6.94, 7.97, 7.34], "O47": [11.09, 8.09, 6.07], "O48": [8.56, 5.48, 2.31], "O51": [10.59, 3.14, -0.03], "O52": [1.46, 3.66, 1.12], "O53": [5.61, 7.02, 9.2], "O54": [5.15, 2.93, 6.85], "O57": [1.55, 7.64, 4.99], "O59": [1.71, 9.69, 7.38], "O62": [9.19, 7.84, 10.39], "O64": [9.67, 8.52, 1.33], "O66": [0.78, 9.7, 3.31], "O68": [5.9, 3.25, 4.26], "O69": [1.51, 0.68, 3.37], "O70": [10.62, 1.35, 4.29], "O71": [8.38, 10.35, 6.91], "O72": [10.8, 7.06, 3.29], "O73": [11.22, 9.75, 10.95], "O74": [8.33, 7.75, 4.78], "O75": [9.89, 10.91, 2.36], "Ta76": [10.06, 9.59, 7.11], "Ta81": [1.44, 4.24, 2.91], "Ta82": [7.22, 2.59, 2.9], "Ta83": [11.06, 11.17, 3.75], "Ta84": [1.24, 2.91, 10.92], "Ta86": [4.29, 5.98, 9.81], "Ta88": [6.53, 5.15, 0.41], "Ta89": [9.86, 4.57, 1.11], "Ta94": [10.38, 3.13, 4.85], "Ta96": [1.22, 7.94, 2.97], "Ta97": [10.73, 7.98, 11.37], "Ta100": [7.71, 7.39, 9.21], "Ta102": [0.16, 0.06, 10.09], "Ta104": [9.19, 6.28, 3.96], "C105": [0.8, 7.62, 6.02]}}, {"charge": "−2", "unpaired_electrons": 1, "carriers": "some trapped elsewhere in the film", "formation_energy_in_r2scan_ev": 12.44, "correction_included_in_hse06_ev": 0.65, "bonds_of_the_added_C": "O at 1.25, O at 1.27, O at 1.29 Å", "atoms_with_most_spin": [{"atom": "Ta96", "spin": 0.66, "from_the_added_atom_angstrom": 3.1, "bonds": "O at 1.87, O at 2.04, O at 2.05, O at 2.09, O at 2.12, O at 2.13 Å"}], "unpaired_electrons_tried_in_either_method": [1], "starts": {"HSE06": 2, "r²SCAN": 20}, "largest_force_ev_per_angstrom": 0.028, "relaxed_positions_of_atoms_that_moved_over_0.15_angstrom": {"O1": [10.1, 2.88, 6.69], "O3": [1.08, 6.92, 7.05], "O4": [3.68, 0.42, 7.72], "O7": [0.42, 1.91, 9.51], "O9": [7.66, 3.75, 6.88], "O13": [10.55, 10.54, 5.38], "O19": [7.27, 5.54, 4.8], "O21": [3.07, 3.33, 3.22], "O22": [10.76, 4.03, 2.74], "O26": [0.82, 3.75, 4.69], "O27": [2.99, 5.73, 8.46], "O28": [10.63, 6.04, 0.46], "O32": [1.77, 6.0, 2.88], "O34": [2.95, 1.89, 5.46], "O35": [10.74, 10.8, 8.42], "O36": [8.9, 2.89, 9.37], "O38": [9.89, 5.11, 5.2], "O39": [9.3, 8.27, 8.09], "O42": [8.55, 3.06, 4.12], "O43": [1.36, 4.57, 10.06], "O44": [5.31, 4.58, 10.68], "O45": [5.28, 7.37, 4.11], "O46": [6.94, 7.98, 7.33], "O47": [11.04, 8.14, 6.08], "O48": [8.5, 5.44, 2.28], "O51": [10.58, 3.15, -0.03], "O52": [1.43, 3.64, 1.15], "O53": [5.64, 6.99, 9.17], "O54": [5.13, 2.93, 6.88], "O57": [1.48, 7.59, 5.01], "O59": [1.7, 9.71, 7.37], "O62": [9.22, 7.8, 10.4], "O64": [9.7, 8.55, 1.33], "O66": [0.75, 9.74, 3.28], "O68": [5.87, 3.19, 4.28], "O69": [1.51, 0.71, 3.36], "O70": [10.64, 1.39, 4.27], "O71": [8.36, 10.35, 6.89], "O72": [10.71, 7.04, 3.38], "O73": [11.21, 9.77, 10.93], "O74": [8.28, 7.73, 4.8], "Ta76": [10.06, 9.62, 7.1], "Ta82": [7.2, 2.58, 2.9], "Ta83": [11.06, 11.18, 3.74], "Ta84": [1.23, 2.93, 10.94], "Ta86": [4.31, 5.94, 9.77], "Ta88": [6.54, 5.15, 0.42], "Ta89": [9.84, 4.58, 1.12], "Ta94": [10.36, 3.14, 4.86], "Ta96": [1.18, 7.95, 2.95], "Ta97": [10.77, 7.99, 11.39], "Ta100": [7.74, 7.39, 9.21], "Ta102": [0.16, 0.08, 10.09], "Ta104": [9.15, 6.26, 3.96], "C105": [0.74, 7.62, 6.02]}}, {"charge": "−3", "unpaired_electrons": 0, "carriers": "some trapped elsewhere in the film", "lowest_of_the_charges_tried_at_fermi_levels": "above 4.66 eV", "formation_energy_in_r2scan_ev": 16.89, "correction_included_in_hse06_ev": 1.04, "bonds_of_the_added_C": "O at 1.26, O at 1.27, O at 1.28 Å", "trapped_pairs": [{"what": "a pair of electrons", "mainly_on": [{"atom": "Ta89", "share": 0.28, "from_the_added_atom_angstrom": 6.4, "bonds": "O at 1.88, O at 2.02, O at 2.02, O at 2.03, O at 2.09, O at 2.29 Å"}, {"atom": "Ta87", "share": 0.27, "from_the_added_atom_angstrom": 8.0, "bonds": "O at 1.98, O at 2.00, O at 2.00, O at 2.01, O at 2.02, O at 2.17 Å"}]}], "other_minima": [{"uncorrected_energy_over_this_in_hse06_ev": 0.24, "unpaired_electrons": 2}, {"uncorrected_energy_over_this_in_hse06_ev": 0.72, "unpaired_electrons": 0, "carriers": "on or beside the defect"}], "unpaired_electrons_tried_in_either_method": [0, 2], "starts": {"HSE06": 3, "r²SCAN": 28}, "largest_force_ev_per_angstrom": 0.031, "relaxed_positions_of_atoms_that_moved_over_0.15_angstrom": {"O1": [10.1, 2.94, 6.65], "O2": [6.64, 0.93, 3.14], "O3": [1.31, 6.92, 6.99], "O6": [8.09, 4.25, 11.51], "O7": [0.53, 1.78, 9.5], "O8": [7.02, 9.42, 9.38], "O9": [7.63, 3.71, 6.91], "O13": [10.58, 10.42, 5.37], "O16": [6.2, 3.61, 1.59], "O18": [3.28, 6.59, 11.19], "O19": [7.37, 5.58, 4.92], "O20": [2.95, 8.84, 9.92], "O21": [3.06, 3.25, 3.23], "O22": [10.79, 3.89, 2.74], "O26": [0.85, 3.6, 4.65], "O27": [2.99, 5.71, 8.44], "O28": [10.47, 5.91, 0.32], "O29": [1.03, 7.95, 0.97], "O32": [1.74, 5.95, 2.95], "O33": [3.11, 8.06, 2.35], "O34": [2.9, 1.81, 5.49], "O35": [10.76, 10.71, 8.46], "O36": [9.06, 3.02, 9.35], "O38": [9.99, 5.11, 5.16], "O39": [9.29, 8.23, 8.08], "O42": [8.52, 3.07, 4.17], "O43": [1.29, 4.48, 9.92], "O44": [5.18, 4.57, 10.55], "O45": [5.28, 7.37, 4.13], "O46": [6.94, 8.01, 7.31], "O47": [11.11, 8.04, 6.15], "O48": [8.56, 5.42, 2.42], "O49": [8.62, 2.42, 1.57], "O51": [10.79, 2.97, 0.02], "O52": [1.58, 3.68, 1.08], "O53": [5.56, 7.09, 9.11], "O54": [5.09, 2.94, 6.85], "O55": [10.85, 5.08, 8.07], "O57": [1.55, 7.7, 4.98], "O59": [1.75, 9.7, 7.37], "O60": [2.01, 11.29, 9.82], "O62": [9.12, 7.78, 10.41], "O64": [9.65, 8.45, 1.35], "O65": [7.05, 6.57, 10.93], "O66": [0.77, 9.68, 3.26], "O68": [5.85, 3.33, 4.27], "O69": [1.45, 0.68, 3.38], "O70": [10.54, 1.29, 4.29], "O71": [8.4, 10.37, 6.91], "O72": [10.8, 7.06, 3.32], "O73": [11.19, 9.63, 10.96], "O74": [8.29, 7.77, 4.72], "O75": [9.88, 10.87, 2.33], "Ta76": [10.07, 9.58, 7.14], "Ta78": [9.2, 4.12, 7.92], "Ta81": [1.39, 4.19, 2.86], "Ta82": [7.18, 2.66, 2.9], "Ta83": [11.03, 11.14, 3.74], "Ta84": [1.27, 2.84, 10.87], "Ta86": [4.26, 6.03, 9.75], "Ta87": [8.96, 2.28, 11.18], "Ta88": [6.38, 5.11, 0.33], "Ta89": [9.73, 4.35, 1.07], "Ta94": [10.37, 3.1, 4.8], "Ta96": [1.2, 7.91, 2.97], "Ta97": [10.66, 7.8, 11.4], "Ta100": [7.64, 7.42, 9.2], "Ta102": [0.1, -0.04, 10.22], "Ta104": [9.19, 6.26, 3.97], "C105": [0.85, 7.63, 6.04]}}]}